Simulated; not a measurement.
{"formula": "FrCeS2", "space_group": "P6_3/mmc", "property": "Bader charges", "method": {"name": "r²SCAN+rVV10, with Bader's analysis of the density", "program": "our DFT code", "known_error": "In our tests on over 100 crystals, our DFT code's and VASP's mean charges of an element differed by 0.01 e in the median, and by about 0.3 e at most, in perchlorates, where our DFT code's match a calculation with all the electrons."}, "notes": ["A Bader charge is not an oxidation state: in a salt it's usually smaller, and in an alloy it also counts how the atoms share the space.", "Our own script averages the atoms' charges, and gives any maximum of the density on a bond between two like atoms of a non-metal or metalloid to those atoms.", "The values leave out spin–orbit coupling.", "The remaining notes are on the crystal's structure and ground state.", "Nearly all the compounds of Fr from which the hull is built are copies of like elements' compounds, so a missing competing phase is likelier than usual.", "r²SCAN leaves the 4f electron of trivalent Ce at the Fermi level, which can make an insulator a metal. A partly filled 4f shell has several states in r²SCAN, and a calculation can end in one that is up to 0.1 eV per atom above the lowest.", "Beside the open 4f shell of trivalent Ce, Eu or Yb, the gap in r²SCAN+rVV10 usually opens at the 4f levels, and was 4 to 8 times too narrow in our tests on five oxides.", "r²SCAN+rVV10 can choose the wrong magnetic order, or give one to a crystal that really has none."], "caution": "The crystal's structure or ground state is in some doubt; see the notes after the results.", "values": {"mean_charges_e": {"Fr": 0.79, "Ce": 1.89, "S": -1.34}, "mean_basin_volumes_Å3": {"Fr": 40.6, "Ce": 20.9, "S": 33.7}}, "structure": {"cell": {"a": 4.269, "c": 16.335}, "sites": [["Fr", "2c", "1/3", "2/3", 0.25], ["Ce", "2a", 0, 0, 0], ["S", "4f", "1/3", "2/3", 0.5917]], "relaxed_in": "r²SCAN+rVV10", "starting_structure": "a guess, made by putting other elements into another crystal's structure, with its cell estimated from like compounds, by learned potentials and a fit to DFT's volumes"}, "ground_state": {"method": "r²SCAN+rVV10", "program": "our DFT code", "energy_above_hull_meV_per_atom": 0, "magnetic_order": "ferromagnetic", "kind_of_order_is_decided_in_this_method": false}, "notes_on_the_results": {"notes": ["The remaining notes are on the crystal's structure and ground state.", "The magnetic order is undecided, since the lowest states are too close to rank with confidence.", "The gap depends on the order: in r²SCAN+rVV10 and on the same k-points, another state, with opposed spins and no net moment, has a gap that is 0.08 eV wider."]}, "run_times": {"this_property": ["Our DFT code, r²SCAN+rVV10 single point with Bader charges (8 atoms, 432 k-points, spin-polarised): 41 s on 16 vCPUs (Intel Xeon)."]}}